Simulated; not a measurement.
{"series": "Guests in place of Si at 0.0 and 4.4 Å in C54-TiSi₂(111)", "what_changes": "the guest", "about": "These values are gathered from the members' own records, and the series may have further members that aren't given here. A pair of members is compared in the methods that have both. The methods disagree on it if two put it in opposite orders, each by more than any stated margin, and it's otherwise too close to tell if one is within that margin. Signs are counted likewise. A percentage is null where the mean size is within the margin. Agreement between methods doesn't show that they're right.", "quantities": [{"quantity": "the formation energy at the inner site, in eV", "methods_and_checks": ["Plane-wave PAW DFT in VASP 6.6.1, with its usual datasets at 450 eV. rev-vdW-DF2 made the structures, from the proposals of the learned potential PET-MAD. RPBE, BEEF-vdW and r²SCAN+rVV10 are single points on those, with all lengths scaled to each one's own lattice. The face is an ideal one, in a small cell with no other defect, and energies are electronic unless they say otherwise. The outer site is that element's outermost, and the inner one the deepest that was calculated on the same sublattice, each with its depth under the face's outermost atoms. B, C, N, O, P, S, the halogens, Ga, As, In and Sb are counted from their hydrides less H2, H from H2, Mn from its free atom, and the rest from their solids. Our check against measurements, mostly quoted ones, had only lone atoms in pure metals, with no halogen and only two on a lattice site. It added the interstitials' zero-point energies. For the deepest H's energy against the enthalpy of solution in the bulk, in 14 cases (H), rev-vdW-DF2 was off by a mean 0.11 eV (24% of their mean size), and by 21% in the changes between them, which met our mark. The first figure is 42% in RPBE, 52% in BEEF-vdW and 23% in r²SCAN+rVV10. For the face's state against the deepest, beside the enthalpy of segregation, in 15 cases (C, S, Si and H), rev-vdW-DF2 was off by a mean 0.29 eV (23% of their mean size), and by 56% in the changes between them, which missed our mark. The first figure is 25% in RPBE, 25% in BEEF-vdW and 30% in r²SCAN+rVV10. Those on a lattice site were off by 0.70 eV (50%) and 0.75 eV (79%), against measurements that we had marked beforehand as weak."], "members": [{"member": "H", "note": "At 0.0 Å the guest lies 1.7 Å off the site, at the side of the vacancy, whose own cost these energies include. At 4.4 Å the guest lies 1.2 Å off the site, at the side of the vacancy, whose own cost these energies include.", "rev-vdW-DF2": 1.87, "RPBE": 1.92, "BEEF-vdW": 2.09, "r²SCAN+rVV10": 1.88}, {"member": "B"}, {"member": "C", "note": "At 0.0 Å the guest lies 1.0 Å off the site, beside or over the vacancy, rather than in it. At 4.4 Å the guest lies 1.6 Å off the site, beside or over the vacancy, rather than in it. The state at 0.6 Å has one of the film's atoms 1.5 Å off its site, so its energy includes that rearrangement.", "rev-vdW-DF2": 3.87, "RPBE": 4.2, "BEEF-vdW": 4.0, "r²SCAN+rVV10": 4.02}, {"member": "N", "note": "At 0.0 Å the guest lies 1.1 Å off the site, beside or over the vacancy, rather than in it. At 4.4 Å the guest lies 1.2 Å off the site, beside or over the vacancy, rather than in it. The state at 0.6 Å isn't the lowest that was found. A structure with one of the film's atoms moved by over 1.5 Å lies 0.42 eV lower, in rev-vdW-DF2 on the structures' mesh, and such structures weren't sought for themselves. The state at 3.1 Å has one of the film's atoms 1.2 Å off its site, so its energy includes that rearrangement. The state at 4.4 Å isn't the lowest that was found. A structure with one of the film's atoms moved by over 1.5 Å lies 0.63 eV lower, in rev-vdW-DF2 on the structures' mesh, and such structures weren't sought for themselves.", "rev-vdW-DF2": 2.41, "RPBE": 2.86, "BEEF-vdW": 2.7, "r²SCAN+rVV10": 2.61}, {"member": "O", "note": "At 0.0 Å the guest lies 2.4 Å off the site, beside or over the vacancy, rather than in it. At 4.4 Å the guest lies 1.3 Å off the site, beside or over the vacancy, rather than in it.", "rev-vdW-DF2": 1.59, "RPBE": 2.03, "BEEF-vdW": 1.87, "r²SCAN+rVV10": 1.62}, {"member": "F", "note": "At 0.0 Å the guest lies 1.7 Å off the site, beside or over the vacancy, rather than in it.", "rev-vdW-DF2": 1.88, "RPBE": 2.26, "BEEF-vdW": 2.09, "r²SCAN+rVV10": 1.84}, {"member": "Mg", "note": "At 0.0 Å the guest lies 0.8 Å off the site, beside or over the vacancy, rather than in it.", "rev-vdW-DF2": 1.35, "RPBE": 1.35, "BEEF-vdW": 1.42, "r²SCAN+rVV10": 1.38}, {"member": "Al", "BEEF-vdW": 0.3}, {"member": "P"}, {"member": "S", "r²SCAN+rVV10": 0.08}, {"member": "Cl", "note": "At 0.0 Å the guest lies 1.0 Å off the site, beside or over the vacancy, rather than in it.", "rev-vdW-DF2": 1.92, "RPBE": 2.68, "BEEF-vdW": 2.4, "r²SCAN+rVV10": 2.17}, {"member": "Sc", "note": "The state at 0.6 Å isn't the lowest that was found. A structure with one of the film's atoms moved by over 1.5 Å lies 1.07 eV lower, in rev-vdW-DF2 on the structures' mesh, and such structures weren't sought for themselves.", "BEEF-vdW": 1.0}, {"member": "Ti", "note": "At 0.0 Å the guest lies 2.3 Å off the site, beside or over the vacancy, rather than in it.", "BEEF-vdW": 0.8}, {"member": "Ni", "note": "The state at 3.1 Å may be a magnet, as its test with spin gave no usable energy."}, {"member": "Zn"}, {"member": "Ge", "BEEF-vdW": 0.4}, {"member": "As"}, {"member": "Br", "note": "At 0.0 Å the guest lies 1.1 Å off the site, beside or over the vacancy, rather than in it.", "rev-vdW-DF2": 2.03, "RPBE": 2.83, "BEEF-vdW": 2.56, "r²SCAN+rVV10": 2.35}, {"member": "Nb", "note": "At 0.0 Å the guest lies 2.3 Å off the site, beside or over the vacancy, rather than in it.", "rev-vdW-DF2": 1.46, "RPBE": 1.41, "BEEF-vdW": 1.47, "r²SCAN+rVV10": 1.45}, {"member": "Mo", "rev-vdW-DF2": 1.64, "RPBE": 1.57, "BEEF-vdW": 1.63, "r²SCAN+rVV10": 1.67}, {"member": "Ru", "note": "The state at 0.6 Å isn't the lowest that was found. A structure with one of the film's atoms moved by over 1.5 Å lies 0.78 eV lower, in rev-vdW-DF2 on the structures' mesh, and such structures weren't sought for themselves.", "rev-vdW-DF2": 1.1, "BEEF-vdW": 1.04, "r²SCAN+rVV10": 1.05}, {"member": "Rh", "note": "The state at 0.6 Å isn't the lowest that was found. A structure with one of the film's atoms moved by over 1.5 Å lies 0.72 eV lower, in rev-vdW-DF2 on the structures' mesh, and such structures weren't sought for themselves."}, {"member": "Pd", "note": "The state at 0.0 Å isn't the lowest that was found. A structure with the guest over 2.4 Å from the site lies 0.41 eV lower, in rev-vdW-DF2 on the structures' mesh, and such structures weren't sought for themselves. The state at 0.6 Å isn't the lowest that was found. A structure with one of the film's atoms moved by over 1.5 Å lies 0.63 eV lower, in rev-vdW-DF2 on the structures' mesh, and such structures weren't sought for themselves.", "rev-vdW-DF2": 0.7}, {"member": "Ag", "note": "At 0.0 Å the guest lies 1.1 Å off the site, beside or over the vacancy, rather than in it. The state at 0.6 Å isn't the lowest that was found. A structure with one of the film's atoms moved by over 1.5 Å lies 0.22 eV lower, in rev-vdW-DF2 on the structures' mesh, and such structures weren't sought for themselves.", "rev-vdW-DF2": 1.91, "RPBE": 1.94, "BEEF-vdW": 2.16, "r²SCAN+rVV10": 2.04}, {"member": "In", "RPBE": 0.04}, {"member": "Sn", "rev-vdW-DF2": 1.3, "RPBE": 1.44, "BEEF-vdW": 1.52, "r²SCAN+rVV10": 1.35}, {"member": "Sb", "BEEF-vdW": -0.01}, {"member": "I", "note": "At 0.0 Å the guest lies 1.2 Å off the site, beside or over the vacancy, rather than in it.", "rev-vdW-DF2": 2.4, "RPBE": 3.21, "BEEF-vdW": 2.93, "r²SCAN+rVV10": 2.8}, {"member": "Hf", "note": "At 0.0 Å the guest lies 2.2 Å off the site, beside or over the vacancy, rather than in it.", "rev-vdW-DF2": 1.2, "RPBE": 1.22, "BEEF-vdW": 1.25, "r²SCAN+rVV10": 1.2}, {"member": "Ta", "rev-vdW-DF2": 1.53, "RPBE": 1.49, "BEEF-vdW": 1.55, "r²SCAN+rVV10": 1.53}, {"member": "W", "rev-vdW-DF2": 1.95, "RPBE": 1.89, "BEEF-vdW": 1.96, "r²SCAN+rVV10": 2.01}, {"member": "Ir", "note": "The state at 0.6 Å isn't the lowest that was found. A structure with one of the film's atoms moved by over 1.5 Å lies 0.33 eV lower, in rev-vdW-DF2 on the structures' mesh, and such structures weren't sought for themselves.", "r²SCAN+rVV10": 0.5}, {"member": "Pt", "note": "The state at 0.0 Å isn't the lowest that was found. A structure with the guest over 2.4 Å from the site lies 0.15 eV lower, in rev-vdW-DF2 on the structures' mesh, and such structures weren't sought for themselves. The state at 0.6 Å isn't the lowest that was found. A structure with one of the film's atoms moved by over 1.5 Å lies 0.34 eV lower, in rev-vdW-DF2 on the structures' mesh, and such structures weren't sought for themselves."}]}, {"quantity": "the energy at the outer site over that at the inner, in eV", "methods_and_checks": ["Plane-wave PAW DFT in VASP 6.6.1, with its usual datasets at 450 eV. rev-vdW-DF2 made the structures, from the proposals of the learned potential PET-MAD. RPBE, BEEF-vdW and r²SCAN+rVV10 are single points on those, with all lengths scaled to each one's own lattice. The face is an ideal one, in a small cell with no other defect, and energies are electronic unless they say otherwise. The outer site is that element's outermost, and the inner one the deepest that was calculated on the same sublattice, each with its depth under the face's outermost atoms. B, C, N, O, P, S, the halogens, Ga, As, In and Sb are counted from their hydrides less H2, H from H2, Mn from its free atom, and the rest from their solids. Our check against measurements, mostly quoted ones, had only lone atoms in pure metals, with no halogen and only two on a lattice site. It added the interstitials' zero-point energies. For the deepest H's energy against the enthalpy of solution in the bulk, in 14 cases (H), rev-vdW-DF2 was off by a mean 0.11 eV (24% of their mean size), and by 21% in the changes between them, which met our mark. The first figure is 42% in RPBE, 52% in BEEF-vdW and 23% in r²SCAN+rVV10. For the face's state against the deepest, beside the enthalpy of segregation, in 15 cases (C, S, Si and H), rev-vdW-DF2 was off by a mean 0.29 eV (23% of their mean size), and by 56% in the changes between them, which missed our mark. The first figure is 25% in RPBE, 25% in BEEF-vdW and 30% in r²SCAN+rVV10. Those on a lattice site were off by 0.70 eV (50%) and 0.75 eV (79%), against measurements that we had marked beforehand as weak."], "members": [{"member": "H", "note": "At 0.0 Å the guest lies 1.7 Å off the site, at the side of the vacancy, whose own cost these energies include. At 4.4 Å the guest lies 1.2 Å off the site, at the side of the vacancy, whose own cost these energies include.", "rev-vdW-DF2": -1.74, "RPBE": -1.75, "BEEF-vdW": -1.91, "r²SCAN+rVV10": -1.85}, {"member": "B", "RPBE": -0.61, "BEEF-vdW": -0.62, "r²SCAN+rVV10": -0.65}, {"member": "C", "note": "At 0.0 Å the guest lies 1.0 Å off the site, beside or over the vacancy, rather than in it. At 4.4 Å the guest lies 1.6 Å off the site, beside or over the vacancy, rather than in it. The state at 0.6 Å has one of the film's atoms 1.5 Å off its site, so its energy includes that rearrangement.", "rev-vdW-DF2": -1.6, "RPBE": -1.65, "BEEF-vdW": -1.72, "r²SCAN+rVV10": -1.65}, {"member": "N", "note": "At 0.0 Å the guest lies 1.1 Å off the site, beside or over the vacancy, rather than in it. At 4.4 Å the guest lies 1.2 Å off the site, beside or over the vacancy, rather than in it. The state at 0.6 Å isn't the lowest that was found. A structure with one of the film's atoms moved by over 1.5 Å lies 0.42 eV lower, in rev-vdW-DF2 on the structures' mesh, and such structures weren't sought for themselves. The state at 3.1 Å has one of the film's atoms 1.2 Å off its site, so its energy includes that rearrangement. The state at 4.4 Å isn't the lowest that was found. A structure with one of the film's atoms moved by over 1.5 Å lies 0.63 eV lower, in rev-vdW-DF2 on the structures' mesh, and such structures weren't sought for themselves.", "rev-vdW-DF2": -2.05, "RPBE": -2.1, "BEEF-vdW": -2.16, "r²SCAN+rVV10": -2.13}, {"member": "O", "note": "At 0.0 Å the guest lies 2.4 Å off the site, beside or over the vacancy, rather than in it. At 4.4 Å the guest lies 1.3 Å off the site, beside or over the vacancy, rather than in it.", "rev-vdW-DF2": -2.51, "RPBE": -2.6, "BEEF-vdW": -2.68, "r²SCAN+rVV10": -2.58}, {"member": "F", "note": "At 0.0 Å the guest lies 1.7 Å off the site, beside or over the vacancy, rather than in it.", "rev-vdW-DF2": -2.8, "RPBE": -2.99, "BEEF-vdW": -3.0, "r²SCAN+rVV10": -2.9}, {"member": "Mg", "note": "At 0.0 Å the guest lies 0.8 Å off the site, beside or over the vacancy, rather than in it.", "rev-vdW-DF2": -1.18, "BEEF-vdW": -1.14, "r²SCAN+rVV10": -1.08}, {"member": "Al", "rev-vdW-DF2": -0.08, "RPBE": 0.04, "BEEF-vdW": 0.0, "r²SCAN+rVV10": 0.05}, {"member": "P", "RPBE": -0.37, "BEEF-vdW": -0.37}, {"member": "S", "rev-vdW-DF2": -1.27, "RPBE": -1.49, "BEEF-vdW": -1.5, "r²SCAN+rVV10": -1.41}, {"member": "Cl", "note": "At 0.0 Å the guest lies 1.0 Å off the site, beside or over the vacancy, rather than in it.", "rev-vdW-DF2": -3.05, "RPBE": -3.3, "BEEF-vdW": -3.37, "r²SCAN+rVV10": -3.31}, {"member": "Sc", "note": "The state at 0.6 Å isn't the lowest that was found. A structure with one of the film's atoms moved by over 1.5 Å lies 1.07 eV lower, in rev-vdW-DF2 on the structures' mesh, and such structures weren't sought for themselves.", "rev-vdW-DF2": -0.85, "BEEF-vdW": -0.9}, {"member": "Ti", "note": "At 0.0 Å the guest lies 2.3 Å off the site, beside or over the vacancy, rather than in it.", "rev-vdW-DF2": 0.1, "RPBE": 0.07, "BEEF-vdW": 0.07, "r²SCAN+rVV10": 0.18}, {"member": "Ni", "note": "The state at 3.1 Å may be a magnet, as its test with spin gave no usable energy.", "RPBE": 0.13, "BEEF-vdW": 0.08}, {"member": "Zn", "rev-vdW-DF2": -0.47, "RPBE": -0.5, "BEEF-vdW": -0.63}, {"member": "Ge"}, {"member": "As", "rev-vdW-DF2": -0.71, "RPBE": -0.81, "r²SCAN+rVV10": -0.76}, {"member": "Br", "note": "At 0.0 Å the guest lies 1.1 Å off the site, beside or over the vacancy, rather than in it.", "rev-vdW-DF2": -3.43, "RPBE": -3.69, "BEEF-vdW": -3.79, "r²SCAN+rVV10": -3.75}, {"member": "Nb", "note": "At 0.0 Å the guest lies 2.3 Å off the site, beside or over the vacancy, rather than in it.", "rev-vdW-DF2": 0.02, "RPBE": -0.07, "BEEF-vdW": -0.06, "r²SCAN+rVV10": 0.01}, {"member": "Mo", "RPBE": 0.13, "BEEF-vdW": 0.09, "r²SCAN+rVV10": 0.23}, {"member": "Ru", "note": "The state at 0.6 Å isn't the lowest that was found. A structure with one of the film's atoms moved by over 1.5 Å lies 0.78 eV lower, in rev-vdW-DF2 on the structures' mesh, and such structures weren't sought for themselves.", "rev-vdW-DF2": -0.04, "RPBE": -0.08, "r²SCAN+rVV10": 0.02}, {"member": "Rh", "note": "The state at 0.6 Å isn't the lowest that was found. A structure with one of the film's atoms moved by over 1.5 Å lies 0.72 eV lower, in rev-vdW-DF2 on the structures' mesh, and such structures weren't sought for themselves.", "RPBE": -0.19, "r²SCAN+rVV10": -0.05}, {"member": "Pd", "note": "The state at 0.0 Å isn't the lowest that was found. A structure with the guest over 2.4 Å from the site lies 0.41 eV lower, in rev-vdW-DF2 on the structures' mesh, and such structures weren't sought for themselves. The state at 0.6 Å isn't the lowest that was found. A structure with one of the film's atoms moved by over 1.5 Å lies 0.63 eV lower, in rev-vdW-DF2 on the structures' mesh, and such structures weren't sought for themselves."}, {"member": "Ag", "note": "At 0.0 Å the guest lies 1.1 Å off the site, beside or over the vacancy, rather than in it. The state at 0.6 Å isn't the lowest that was found. A structure with one of the film's atoms moved by over 1.5 Å lies 0.22 eV lower, in rev-vdW-DF2 on the structures' mesh, and such structures weren't sought for themselves.", "rev-vdW-DF2": -1.19, "RPBE": -1.38, "BEEF-vdW": -1.58, "r²SCAN+rVV10": -1.15}, {"member": "In", "rev-vdW-DF2": -1.63, "RPBE": -1.7, "BEEF-vdW": -1.86, "r²SCAN+rVV10": -1.54}, {"member": "Sn", "rev-vdW-DF2": -1.58, "RPBE": -1.62, "BEEF-vdW": -1.77, "r²SCAN+rVV10": -1.56}, {"member": "Sb", "rev-vdW-DF2": -1.7, "RPBE": -1.75, "BEEF-vdW": -1.85, "r²SCAN+rVV10": -1.78}, {"member": "I", "note": "At 0.0 Å the guest lies 1.2 Å off the site, beside or over the vacancy, rather than in it.", "rev-vdW-DF2": -4.04, "RPBE": -4.24, "BEEF-vdW": -4.35, "r²SCAN+rVV10": -4.41}, {"member": "Hf", "note": "At 0.0 Å the guest lies 2.2 Å off the site, beside or over the vacancy, rather than in it.", "rev-vdW-DF2": -0.07, "RPBE": -0.13, "BEEF-vdW": -0.09, "r²SCAN+rVV10": 0.02}, {"member": "Ta", "r²SCAN+rVV10": 0.54}, {"member": "W", "rev-vdW-DF2": 0.62, "RPBE": 0.61, "BEEF-vdW": 0.6}, {"member": "Ir", "note": "The state at 0.6 Å isn't the lowest that was found. A structure with one of the film's atoms moved by over 1.5 Å lies 0.33 eV lower, in rev-vdW-DF2 on the structures' mesh, and such structures weren't sought for themselves.", "RPBE": 0.1, "BEEF-vdW": 0.02, "r²SCAN+rVV10": 0.23}, {"member": "Pt", "note": "The state at 0.0 Å isn't the lowest that was found. A structure with the guest over 2.4 Å from the site lies 0.15 eV lower, in rev-vdW-DF2 on the structures' mesh, and such structures weren't sought for themselves. The state at 0.6 Å isn't the lowest that was found. A structure with one of the film's atoms moved by over 1.5 Å lies 0.34 eV lower, in rev-vdW-DF2 on the structures' mesh, and such structures weren't sought for themselves.", "rev-vdW-DF2": -0.09, "RPBE": -0.19, "r²SCAN+rVV10": -0.05}]}]}